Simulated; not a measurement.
{"formula": "Hf2InP", "space_group": "R3m", "property": "orbital make-up of the electronic states", "method": {"name": "r²SCAN, with Löwdin's projections of the states", "program": "our DFT code", "known_error": "In our tests on 61 crystals, our DFT code and VASP agreed within 0.05 eV on a centre and 1 point on a share nine times in ten, but another choice of orbitals often changes a share by 10 to 60% of itself, and typically moves a centre by 0.1 eV, or by 0.3 for an early metal's d and 0.7 for a metal's p."}, "notes": ["Our DFT code projects the states on free atoms' orbitals, made orthogonal by Löwdin's method, and our own script averages over energy, so counts and shares are approximate.", "A shell's centre is the mean energy of the middle 80% of its filled states, over all its element's atoms, and its marks are the means around their 10% and 90% points. Its count includes its share of the bonds, so a formally empty shell has one too.", "Energies are from the Fermi level, and states are counted down to −17 eV. A shell may have gaps between its marks, so its centre is a mean and needn't be a level. Weight in a distant band can pull a mark far out, and the centre too.", "Densities of states are of both spins, and are converged to about 5%, except beside narrow peaks and in dips. Those at the Fermi level are averaged over about 0.1 eV, so beside a steep edge they take in its tail.", "The rest of the states lies in shells that aren't named, such as most elements' outer s, or in no orbital, as between the atoms. Most metals' empty p shells aren't projected on, so their neighbours' counts and shares take in part of that weight.", "These states are calculated without spin–orbit coupling, which would split Hf 5d and In 5p."], "values": {"filled_shells": {"Hf 5d": {"electrons_per_atom": 3.2, "centre_eV": -2.72, "lower_mark_eV": -7.5, "upper_mark_eV": -0.5}, "In 5s": {"electrons_per_atom": 1.2, "centre_eV": -5.49, "lower_mark_eV": -7.7, "upper_mark_eV": -2.7}, "In 5p": {"electrons_per_atom": 2.2, "centre_eV": -2.46, "lower_mark_eV": -6.4, "upper_mark_eV": -0.8}, "P 3p": {"electrons_per_atom": 3.6, "centre_eV": -4.53, "lower_mark_eV": -6.3, "upper_mark_eV": -2.9}}, "states_at_the_fermi_level_per_eV_per_atom": 0.41, "mean_states_per_eV_per_atom_in_ranges_from_the_fermi_level": {"−1.5 to 0 eV": 0.56, "−0.3 to 0 eV": 0.43, "0 to 0.3 eV": 0.35, "0 to 1.5 eV": 0.47}, "shares_at_the_fermi_level_percent": {"Hf 5d": 79, "In 5p": 12, "P 3p": 2, "In 5s": 1, "the rest": 6}, "states_at_the_fermi_level_per_eV_per_atom_of_its_element": {"Hf 5d": 0.65, "In 5s": 0.021, "In 5p": 0.19, "P 3p": 0.032}}, "structure": {"cell": {"a": 3.527, "c": 22.973}, "sites": [["Hf", "3a", 0, 0, 0], ["Hf", "3a", 0, 0, 0.2047], ["In", "3a", 0, 0, 0.4351], ["P", "3a", 0, 0, 0.6027]], "relaxed_in": "r²SCAN", "starting_structure": "a calculated one from the Alexandria database"}, "ground_state": {"method": "r²SCAN", "program": "our DFT code", "energy_above_hull_meV_per_atom": 60, "magnetic_order": "none"}, "notes_on_the_results": {"notes": ["Within 1.5 eV of the Fermi level the density of states, per eV and atom and averaged over about 0.1 eV, is highest (0.87) at −1.10 eV. It stays above half of that from −2.48 to −0.68 eV, which reaches beyond those 1.5 eV. Within 1.5 eV of the Fermi level it is lowest (0.33) at +0.40 eV."]}, "run_times": {"this_property": ["Our DFT code, r²SCAN single point with density of states (4 atoms, 12×12×12 k-mesh, 22×22×22 k-mesh for the density of states): 32 s on 16 vCPUs (AMD EPYC)."]}}